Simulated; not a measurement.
{"formula": "Sc6CoPt5", "space_group": "Cmmm", "property": "relaxed structure and formation energy", "method": {"name": "r²SCAN", "program": "our DFT code", "known_error": "On magnetic metals in our tests, it missed measured formation enthalpies by 0.08 eV per atom and volumes by 2% on average. Its competing phases and elements may have used any of our builds. Put on one zero, their energies agreed within 0.13 meV per atom in nine of ten, but about one magnetic run in fifty ended in another state."}, "notes": ["A learned potential took the relaxation's first steps, and DFT finished it. No distortion of lower symmetry was looked for, except any that an order of spins or orbitals brings, so the crystal may be unstable against one.", "The values with spin–orbit coupling rest on a further run, with no atom moved and the spins started along c. All the others leave it out. In our tests on six compounds, our DFT code and VASP differed by 0.01 eV per atom on average in the coupling's effect on the formation energy.", "The hull is built from a list of measured and predicted phases of these elements, in the same method. Most of those were relaxed by a learned potential and then loosely by DFT, which in a few left the potential's cell as it was.", "In our tests the cohesive energies of 22 transition metals missed by 0.4 eV per atom on average, and a compound carries its elements' errors in proportion.", "The states at the Fermi level are averaged over about 0.1 eV.", "A label such as Sc1 counts that element's sites, in the structure's order.", "The formation energy is relative to hcp Sc (ferromagnetic in r²SCAN, unlike the real metal; the moments lower that metal by about 40 meV per Sc atom), ferromagnetic fcc Co (lower in r²SCAN than its usual form) and fcc Pt.", "Our list of phases has no other structure of this formula, so none was compared.", "r²SCAN puts the magnetic metals Cr, Fe and Co too low in energy beside many of their compounds, so one that has been made can seem unstable, most of all where that element is among its competing phases. In our tests, the formation energies of CoSb, Co₂P, Zr₂Co, HfCo₂, FeGe, FeSi and Cr₃Si lay about 0.1 to 0.2 eV per atom above measured ones, but those of Pt's alloys with Cr or Fe (CrPt₃, FePt, FePt₃ and Fe₃Pt) lay about as far below.", "r²SCAN can give a metal moments that are too large, or that the real one lacks, and can choose the wrong order."], "structure": {"cell": {"a": 4.617, "b": 13.871, "c": 6.533}, "sites": [["Sc", "4k", 0, 0, 0.2478], ["Sc", "8n", 0, 0.335, 0.2484], ["Co", "2b", 0.5, 0, 0], ["Pt", "2c", 0.5, 0, 0.5], ["Pt", "4i", 0, 0.1634, 0], ["Pt", "4j", 0, 0.1704, 0.5]], "relaxed_in": "r²SCAN", "before_relaxation": {"source": "a calculated one from the Alexandria database", "space_group": "Cmmm", "cell": {"a": 4.652, "b": 13.956, "c": 6.483}, "sites": [["Sc", "4k", 0, 0, 0.2453], ["Sc", "8n", 0, 0.3369, 0.2467], ["Co", "2b", 0.5, 0, 0], ["Pt", "2c", 0.5, 0, 0.5], ["Pt", "4i", 0, 0.1638, 0], ["Pt", "4j", 0, 0.1699, 0.5]]}}, "values": {"formation_energy_eV_per_atom": -1.162, "energy_above_hull_meV_per_atom": 3, "cohesive_energy_eV_per_atom": 5.94, "band_gap_eV": 0.0, "states_at_fermi_level_per_eV_per_atom": 0.43, "unenhanced_sommerfeld_coefficient_mJ_per_K2_per_mol_of_atoms": 1.02, "density_g_per_cm3": 10.35, "volume_Å3_per_atom": 17.43, "magnetic_order": "antiferromagnetic", "kind_of_order_is_decided_in_this_method": true, "net_moment_μB_per_formula_unit": 0.0, "formation_energy_with_spin_orbit_eV_per_atom": -1.144, "band_gap_with_spin_orbit_eV": 0.0, "states_at_fermi_level_with_spin_orbit_per_eV_per_atom": 0.43, "dimensions_of_bonding": 3, "is_polar": false, "nearest_neighbours_Å": {"Sc–Pt": 2.78, "Sc–Co": 2.81}, "neighbours": {"Sc1": "6 Pt (2 at 2.78, 2 at 2.84 and 2 at 2.88 Å), 2 Co at 2.82 Å and 6 Sc (1 at 3.24, 4 at 3.25 and 1 at 3.30 Å)", "Sc2": "1 Co at 2.81 Å, 7 Pt at 2.81 to 2.88 Å and 6 Sc (3 at 3.25, 1 at 3.29 and 2 at 3.30 Å)", "Co": "8 Sc (4 at 2.81 and 4 at 2.82 Å) and 6 Pt (4 at 3.24 and 2 at 3.27 Å)", "Pt1": "8 Sc (4 at 2.82 and 4 at 2.84 Å), 2 Co at 3.27 Å and 4 Pt at 3.30 Å", "Pt2": "8 Sc (2 at 2.78, 4 at 2.82 and 2 at 2.88 Å), 2 Co at 3.24 Å and 4 Pt (2 at 3.27 and 2 at 3.33 Å)", "Pt3": "8 Sc (2 at 2.81, 4 at 2.83 and 2 at 2.88 Å) and 6 Pt (2 at 3.20, 2 at 3.27 and 2 at 3.30 Å)"}, "lowest_mixture_of_other_formulas": [{"formula": "ScPt", "space_group": "Cmcm", "share_of_atoms": 0.667, "formation_energy_eV_per_atom": -1.32, "structure_is_from": "OQMD"}, {"formula": "Sc2CoPt", "space_group": "Fm-3m", "share_of_atoms": 0.333, "formation_energy_eV_per_atom": -0.857, "structure_is_from": "the Materials Project"}], "energy_above_that_mixture_meV_per_atom": 3}, "notes_on_the_results": {"notes": ["The ScPt in the mixture lies 15 meV per atom below a measured form, which is in space group Pm-3m (COD 1523662).", "The relaxed crystal is itself among the listed phases, one from Alexandria."]}, "run_times": {"relaxation_and_ground_state": ["The learned potential PET-OMat, first guess at the structure, which DFT may not use (12 atoms): 8 s on 4 vCPUs (AMD EPYC).", "Our DFT code, r²SCAN single point, 4 runs (12 atoms): from 15 s (160 k-points, light settings) to 25 s (192 k-points, spin-polarised, light settings) on 4 vCPUs (AMD EPYC), summing to 81 s.", "Our DFT code, r²SCAN single point, 7 runs (spin-polarised): from 14 s (24 atoms, 80 k-points, light settings) to 45 s (24 atoms, 216 k-points) on 16 vCPUs (AMD EPYC), summing to 3.1 min.", "Our DFT code, r²SCAN relaxation, 4 runs (spin-polarised): from 23 s (12 atoms, 200 k-points, 5 steps) to 64 s (24 atoms, 216 k-points, 4 steps) on 16 vCPUs (AMD EPYC), summing to 2.6 min.", "Our DFT code, r²SCAN single point with band energies (24 atoms, 216 k-points, bands at 115 k-points, spin-polarised): 79 s on 16 vCPUs (AMD EPYC).", "Our DFT code, r²SCAN single point with density of states (24 atoms, 64 k-points, 512-point k-mesh for the density of states, spin-polarised): 59 s on 16 vCPUs (AMD EPYC).", "Our DFT code, r²SCAN+SOC single point with density of states (24 atoms, 64 k-points, 512-point k-mesh for the density of states): 2.7 min on 16 vCPUs (AMD EPYC).", "Together these used 2.9 vCPU-hours."]}}